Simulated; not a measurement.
{"formula": "EuIrIn4", "space_group": "Pmma", "property": "magnetic ground state among collinear orders", "method": {"name": "r²SCAN", "program": "dft", "known_error": "On compounds whose moments are Eu's in our tests, it told rightly whether a magnet has a net moment or is an antiferromagnet in 40 of 65, gave a net moment to 25 of the 51 antiferromagnets, and gave moments to all 6 that have no magnetic order. Its competing phases and elements may have used any of our builds. Put on one zero, their energies agreed within 0.13 meV per atom in nine of ten, but about one magnetic run in fifty ended in another state."}, "notes": ["The moments are spins alone, and a site's is that within a sphere whose radius is about 0.4 of its atom's shortest bond.", "The values with spin–orbit coupling rest on a further run, with no atom moved and the spins started along c. All the others leave it out.", "r²SCAN puts Eu's filled 4f levels too high, which narrows the gap of a compound of divalent Eu or closes it, and its volume can be 5% too small.", "r²SCAN can choose the wrong magnetic order in a metal."], "caution": "Some of these results are doubtful; see the notes after them.", "values": {"magnetic_order": "antiferromagnetic", "kind_of_order_is_decided_in_this_method": false, "net_moment_μB_per_formula_unit": 0.0, "site_moments_μB": {"Eu": [6.82, -6.82], "Ir": [0.04, -0.04]}, "with_spin_orbit": {"sizes_of_spin_moments_μB": {"Eu": 6.78}}, "without_it_on_the_same_k_points": {"sizes_of_spin_moments_μB": {"Eu": 6.82}}, "list_of_orders": [{"order": "the ground state's order (spins opposed in none of the Eu–Eu pairs at 4.33 Å, none at 4.60 Å and all at 7.35 Å)", "energy_meV_per_magnetic_atom": -2.0}, {"order": "spins opposed in all of the Eu–Eu pairs at 4.33 Å, all at 4.60 Å and all at 7.35 Å", "energy_meV_per_magnetic_atom": -1.1}, {"order": "parallel spins", "energy_meV_per_magnetic_atom": 0}, {"order": "spins opposed in all of the Eu–Eu pairs at 4.33 Å, all at 4.60 Å and none at 7.35 Å", "energy_meV_per_magnetic_atom": 1.3}]}, "structure": {"cell": {"a": 8.597, "b": 4.346, "c": 7.564}, "sites": [["Eu", "2e", 0.25, 0, 0.3928], ["Ir", "2e", 0.25, 0, 0.8039], ["In", "2a", 0, 0, 0], ["In", "2f", 0.25, 0.5, 0.0616], ["In", "4j", 0.0652, 0.5, 0.687]], "relaxed_in": "r²SCAN", "starting_structure": "a calculated one from the Open Quantum Materials Database"}, "ground_state": {"method": "r²SCAN", "program": "dft", "energy_above_hull_meV_per_atom": 5}, "notes_on_the_results": {"notes": ["By their coarse meshes of k-points, the list's energies can be several meV off.", "The magnetic order is undecided, since the lowest states are too close to rank with confidence. One of them has a net moment of 6.9 μB per formula unit, and the values are for another. Spins are parallel out to 6.32 Å, and opposed in all of the Eu–Eu pairs at 7.33 Å and in all at 7.56 Å. The spins form (001) layers 1.6 to 5.9 Å apart, two up and two down.", "This is the lowest state found from ten collinear starts. The list's distances and energies, per Eu, are from rougher runs with fewer k-points, on the structure relaxed from parallel spins. With the two compared states relaxed and with the full k-points, this state lies 2.0 meV per Eu below parallel spins. The list leaves out further states, from +2.1 up.", "Spin–orbit coupling takes the ground state's density of states at the Fermi level from 0.41 to 0.56 per eV per atom."]}}